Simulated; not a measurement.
{"film": "amorphous In–Zn oxide (In:Zn = 1:3)", "defect": "an oxygen vacancy", "method": "Plane-wave PAW DFT in VASP 6.6.1, with the potentials In_d, Ga_d_GW, Zn, O and H, at 450 eV, in a periodic amorphous cell of about 72 metal atoms, made self-consistent at the one k-point (¼, ¼, ¼). Each run begins with a rough one in PBEsol, which in a charged cell gives a BRMIX warning, as it starts from neutral atoms. Every run is a single point at a structure that r²SCAN relaxed in our DFT code, in a cell that a learned potential had quenched. A defect's structure is a minimum from a search about one site. It needn't be the lowest there, nor its charge the stable one. The cell has one defect for about 100 O, and a uniform background cancels any charge. Its O are matched to the perfect film's by the least movement, which also names any vacant site, and a distance from the defect is from the nearest of that site and its H. The O K edge is the absorption of X-rays by one O's 1s electron, in the dipole approximation, as the mean of three polarisations. The cell is made self-consistent, without spin, with a whole 1s electron or half of one taken from that O and from the cell, in the meta-GGA r²SCAN or LAK. With that density held, the empty levels are found at four special k-points. A line's energy is its level, plus the cost in total energy of the whole hole in the same functional, plus one constant for each method, which puts crystalline ZnO's highest peak at 537.6 eV, the median of seven published spectra, which span 1.1 eV. Lines are Gaussians, 1 eV wide at half height, and there are no vibrations or excitations of a second electron. Everything is for 528 to 548 eV. The edge is where the cross-section first reaches 0.25 Mb, the mean energy is weighted by it, and a peak is a maximum that stands out by 3% of the highest. An initial-state shift is the depth of r²SCAN's 1s level with no hole, less the mean in the perfect cell. For that, the levels of the half of the atoms that lie furthest from the defect are aligned with the perfect cell's. The O is the hydroxyl's, or at a vacancy the one within 4 Å whose level the vacancy changes most, up or down. It's compared with the O at the same site of the perfect film. A film's spectrum would be the mean over all its O. The initial-state shifts aren't corrected for the charged defect's periodic images or background. In, Ga and Zn count as bonded to O within 2.65, 2.35 and 2.5 Å, and to H within 2.45, 2.2 and 2.25, and H to O within 1.3.", "film's_making": "The film is modelled by 7 cubic, periodic and stoichiometric cells of 153 atoms, with no surface and no hydrogen of their own. A learned potential cooled each from a melt, at 30 K/ps from 1,900 to 700 K, at no pressure. Most compositions were cooled more slowly, but those like this one then tend to crystallise. 3 more of this film's cells were dropped for beginning to crystallise. r²SCAN relaxed the cells to zero pressure, though a cube keeps a shear stress of about 1 GPa, and aged them: it put a vacancy (neutral, and +2) or a proton at each O, or a hydride beside each metal atom, relaxed, undid that and relaxed again, and kept any form that was over 0.04 eV lower with no O–O or metal–metal bond. A wider search can still find lower ones. A sputtered or ALD film isn't made so, and its structure may differ.", "known_errors": "At three sites in r²SCAN with a whole hole, a 3×3×3 mesh in place of the four k-points changed the cross-section by 1% on average, and moved the edge and peaks by at most 0.1 eV, though a faint peak can come or go. No larger cell was tried, and no second code has repeated a spectrum.", "lab_check": "Six measured peaks of crystalline β-Ga₂O₃, In₂O₃ and Mg(OH)₂ were compared with our nearest ones. On the scale that we had fixed beforehand, from the highest peaks of ZnO and MgO, r²SCAN's with a whole hole were 1.0 eV off on average, or 30% of the peaks' spacing, which misses our bar of 15%. That matched different peaks of MgO, so after seeing the spectra we set the scale here on ZnO alone. On it the miss is 0.5 eV (15%) with a whole hole in either functional, which is no fresh test. Half a hole does as well on the oxides, but gives no separate first peak in the hydroxide. The heights weren't checked, and we found no measured spectrum of a film like these or of a defect.", "series": "O K edges: oxygen vacancies in amorphous In–Zn oxide (In:Zn = 1:3)", "cell": {"name": "cell 6, site 146", "atoms_with_no_defect": "In18 Zn54 O81", "side_Å": 12.46, "film's_density_g/cm³": 6.03}, "charge": "+2", "metals_about_the_vacant_site_in_the_perfect_film": "In2Zn2", "atoms_within_4_Å_of_the_defect_or_described_below,_by_their_numbers_in_this_cell,_xyz_in_Å": "the vacant site: 0.00 0.00 0.00; O 82: 0.91 0.76 1.64; Zn 70: -0.95 -2.01 0.47; O 127: 2.05 -0.76 -0.94; Zn 67: 2.07 -0.79 0.96; In 8: 0.98 0.50 -2.19; In 5: -1.15 0.83 2.16; O 94: -1.02 -1.24 2.16; O 136: -1.07 1.01 -2.32; O 113: -2.47 1.41 0.49; Zn 19: 1.40 2.42 0.86; O 141: 1.50 2.32 -1.18; O 95: -2.54 -1.61 -0.46; O 131: 0.06 -1.52 -2.74; Zn 21: 1.23 -2.52 -1.52; O 122: 0.27 -3.29 0.01; In 10: -2.03 -1.06 -2.47; Zn 53: -3.60 -0.19 0.47", "about_this_form": ["A wider search in r²SCAN has since found a lower form at this site and charge."], "O": "atom 127", "is": "the most changed O within 4 Å", "neighbours_(and_how_many_O_each_metal_has)": "Zn at 1.90 Å (4 O), Zn at 2.02 Å (4 O), Zn at 2.04 Å (4 O), In at 2.07 Å (5 O)", "from_the_defect_Å": 2.38, "in_the_perfect_film": "Zn at 1.92 Å (4 O), Zn at 1.95 Å (4 O), Zn at 2.02 Å (4 O), In at 2.15 Å (6 O)", "moved_from_there_Å": 0.27, "initial-state_shift_in_r²SCAN_eV": 0.54, "of_which_the_change_from_the_perfect_film_eV": 0.53, "absorption_in_the_perfect_film": {"cross-section_in_Mb_at_every_0.5_eV_from_528_eV": {"r²SCAN, whole hole": "0.00 0.00 0.00 0.00 0.00 0.01 0.05 0.12 0.23 0.44 0.69 0.84 0.90 0.91 0.90 0.82 0.62 0.59 0.74 0.84 0.86 0.83 0.75 0.69 0.63 0.53 0.44 0.41 0.43 0.42 0.43 0.45 0.44 0.40 0.38 0.37 0.33 0.28 0.26 0.28 0.29", "r²SCAN, half a hole": "0.00 0.00 0.00 0.00 0.02 0.05 0.10 0.17 0.28 0.45 0.64 0.85 0.95 0.92 0.90 0.81 0.70 0.77 0.85 0.91 0.98 1.00 0.96 0.91 0.81 0.66 0.57 0.56 0.54 0.54 0.55 0.54 0.49 0.48 0.48 0.43 0.36 0.30 0.31 0.33 0.32", "LAK, whole hole": "0.00 0.00 0.00 0.00 0.00 0.02 0.06 0.13 0.26 0.49 0.73 0.85 0.86 0.87 0.89 0.78 0.59 0.57 0.74 0.82 0.82 0.79 0.71 0.65 0.59 0.51 0.42 0.39 0.40 0.40 0.41 0.43 0.42 0.39 0.38 0.36 0.32 0.27 0.25 0.27 0.28"}, "peaks_in_eV_(and_Mb)": {"r²SCAN, whole hole": "534.6 (0.91), 538.0 (0.86), 543.6 (0.45)", "r²SCAN, half a hole": "534.0 (0.95), 538.4 (1.01)", "LAK, whole hole": "534.9 (0.90), 537.7 (0.82), 543.6 (0.43)"}, "edge_eV": {"r²SCAN, whole hole": 532.05, "r²SCAN, half a hole": 531.88, "LAK, whole hole": 531.96}, "mean_energy_eV": {"r²SCAN, whole hole": 538.58, "r²SCAN, half a hole": 538.79, "LAK, whole hole": 538.51}}, "absorption_with_the_defect": {"cross-section_in_Mb_at_every_0.5_eV_from_528_eV": {"r²SCAN, whole hole": "0.00 0.00 0.00 0.00 0.00 0.01 0.06 0.14 0.29 0.54 0.79 0.81 0.76 0.76 0.72 0.71 0.74 0.70 0.71 0.85 0.92 0.87 0.78 0.64 0.53 0.51 0.51 0.49 0.47 0.44 0.45 0.45 0.43 0.42 0.40 0.38 0.35 0.32 0.32 0.33 0.35", "r²SCAN, half a hole": "0.00 0.00 0.00 0.00 0.01 0.04 0.10 0.20 0.36 0.59 0.77 0.81 0.84 0.81 0.68 0.69 0.76 0.76 0.85 1.01 1.12 1.07 0.92 0.77 0.69 0.68 0.65 0.62 0.57 0.57 0.58 0.57 0.54 0.50 0.48 0.45 0.41 0.37 0.38 0.40 0.38", "LAK, whole hole": "0.00 0.00 0.00 0.00 0.00 0.02 0.08 0.17 0.33 0.59 0.79 0.77 0.71 0.71 0.70 0.71 0.73 0.69 0.71 0.83 0.87 0.82 0.74 0.61 0.51 0.49 0.49 0.48 0.45 0.42 0.43 0.43 0.41 0.40 0.39 0.37 0.35 0.32 0.31 0.32 0.34"}, "peaks_in_eV_(and_Mb)": {"r²SCAN, whole hole": "533.3 (0.83), 536.0 (0.74), 538.0 (0.92)", "r²SCAN, half a hole": "534.1 (0.85), 538.0 (1.12)", "LAK, whole hole": "533.1 (0.81), 535.9 (0.73), 537.9 (0.87)"}, "edge_eV": {"r²SCAN, whole hole": 531.88, "r²SCAN, half a hole": 531.68, "LAK, whole hole": 531.79}, "mean_energy_eV": {"r²SCAN, whole hole": 538.72, "r²SCAN, half a hole": 538.92, "LAK, whole hole": 538.66}}, "change_from_the_perfect_film_eV": {"edge": {"r²SCAN, whole hole": -0.17, "r²SCAN, half a hole": -0.2, "LAK, whole hole": -0.17}, "mean energy": {"r²SCAN, whole hole": 0.14, "r²SCAN, half a hole": 0.14, "LAK, whole hole": 0.15}}, "run_times": ["r²SCAN ground state, with core levels and field gradients, in VASP, 2 runs (152 to 153 atoms): 483 to 536 s each on 16 vCPUs (Intel Xeon).", "r²SCAN single point with a core hole, and its absorption at that density, in VASP, 2 runs (152 to 153 atoms): 1,124 to 1,639 s each on 16 vCPUs (AMD EPYC, Intel Xeon).", "r²SCAN single point with half a core hole, and its absorption at that density, in VASP, 2 runs (152 to 153 atoms): 1,635 to 2,140 s each on 16 vCPUs (Intel Xeon).", "LAK single point with a core hole, and its absorption at that density, in VASP, 2 runs (152 to 153 atoms): 1,970 to 2,137 s each on 16 vCPUs (AMD EPYC).", "LAK ground state, with core levels and field gradients, in VASP, 2 runs (152 to 153 atoms): 790 to 970 s each on 16 vCPUs (AMD EPYC)."]}